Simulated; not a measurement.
{"formula": "Ba4ZnN", "space_group": "I4_1/a", "property": "plasma frequency and Fermi velocity", "method": {"name": "r²SCAN", "program": "The DFT code and BoltzTraP2 26.3.1", "known_error": "In our tests on 28 metals, its plasma frequencies missed the measured ones by 13% in the median and were mostly too high, most of all in the magnets Fe and FeSn, at 1.7 and 2.6 times the measured."}, "notes": ["BoltzTraP2 interpolated the bands from 9704 irreducible k-points. The sums over the Fermi surface are at 300 K, without spin–orbit coupling. The plasma frequency is Drude's, unscreened. All electrons are taken to have one mean free path λ, which isn't calculated. Correlations that make electrons heavier are left out.", "These are the figures of the magnetic order that is given, and can change much with that order.", "The remaining notes are on the crystal's structure and ground state.", "r²SCAN can give a metal moments that are too large, or that the real one lacks, and can choose the wrong order."], "caution": "Some of these results are doubtful; see the notes after them.", "structure": {"origin_choice": 2, "cell": {"a": 7.593, "c": 17.677}, "sites": [["Ba", "16f", 0.1511, 0.0087, 0.6992], ["Zn", "4a", 0, 0.25, 0.125], ["N", "4b", 0, 0.25, 0.625]], "relaxed_in": "r²SCAN", "starting_structure": "a calculated one from the Alexandria database"}, "values": {"plasma_frequency_eV": 0.74, "rms_fermi_velocity_1e5_m_per_s": 2.25, "resistivity_times_mean_free_path_1e-16_ohm_m2": 228, "lowest_plasma_frequency_eV": 0.31, "highest_plasma_frequency_eV": 0.87, "resistivity_times_mean_free_path_along_best_axis_1e-16_ohm_m2": 166, "resistivity_times_mean_free_path_along_worst_axis_1e-16_ohm_m2": 867, "spin_polarisation_of_current_percent": 23}, "ground_state": {"method": "r²SCAN", "program": "dft", "energy_above_hull_meV_per_atom": 65, "magnetic_order": "ferromagnetic", "kind_of_order_is_decided_in_this_method": false}, "notes_on_the_results": {"notes": ["The plasma frequency is 0.87 eV in the ab plane and 0.31 along c, with a root mean square of 0.74.", "The resistivity times λ is 166 × 10⁻¹⁶ Ω m² in the ab plane and 867 along c, with a harmonic mean of 228.", "The mean plasma frequency is 0.58 eV for the majority spin and 0.46 eV for the minority spin, which add in squares. In these sums the two spins have 0.11 and 0.06 states per eV and atom, with root-mean-square velocities of 2.22 and 2.29 × 10⁵ m/s. With one relaxation time, the current's spin polarisation is 23%, in favour of the majority spin.", "In this method it has few carriers, whose number rests on a slight overlap of the bands, so these figures are only rough.", "The remaining notes are on the crystal's structure and ground state.", "The magnetic order is undecided, since a rougher run with opposed spins, which are slight within the atomic spheres, ended near or below parallel spins and wasn't followed up."]}, "run_times": {"this_property": ["r²SCAN single point with band energies, 26 runs (12 atoms, 200 k-points, spin-polarised): from 23 s (bands at 26 k-points) to 3.2 min (bands at 823 k-points) on 16 vCPUs, summing to 44 min.", "BoltzTraP2, band interpolation and Boltzmann transport, 5 runs (12 atoms, 13 bands): from 2 s (26 irreducible k-points) to 10 s (1,234 irreducible k-points) on 4 vCPUs (Intel Xeon), summing to 20 s.", "BoltzTraP2, band interpolation and Boltzmann transport, 2 runs (12 atoms, 13 bands): 46 s (3,292 irreducible k-points) and 6.7 min (9,704 irreducible k-points) on 32 vCPUs (AMD EPYC).", "Together these used 16 vCPU-hours."]}}